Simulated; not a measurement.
{"formula": "CdZn3O4", "space_group": "Pmn2_1", "property": "lattice thermal conductivity", "of": {"temperature_K": 300}, "method": {"name": "the phonons' Boltzmann equation with three-phonon, four-phonon and isotope scattering, and wave-like tunnelling between branches, on forces from r²SCAN", "program": "The DFT code, phono3py 4.13 and FourPhonon 1.3, with our own scripts for the force constants", "known_error": "In our test of r²SCAN near 300 K on 44 crystals that are bonded in three dimensions, it lay typically 13% above single crystals' measured values and 50% above polycrystals', and one in ten was off by a factor of 2."}, "notes": ["Cd and Zn are ordered here on sites with like surroundings, over which a real sample may mix them at random. The conductivity is the ordered model's. Scattering by disorder is left out, so the disordered alloy's may be several times lower, above all where it mixes unlike masses.", "The conductivity is a mean over directions, for the perfect lattice as it is at 0 K, whether or not that survives to this temperature.", "The force constants were fitted to the forces in 86 randomly displaced supercells, with Born charges found by perturbation theory with r²SCAN.", "The strongest bonds set the cubic forces' share, which says little of a loosely held atom.", "The carriers' medians are weighted by the heat that each mode carries, and that of the free path needn't be the product of the other two. These medians follow whichever modes still carry the heat, so more scattering can raise them.", "Branches are counted from the lowest at each wavevector.", "The phonons' mesh has 441 wavevectors, and a listed mode's share of the heat is that of all its equivalent wavevectors together. The modes nearest Γ also stand for the longer waves that the mesh misses, so their shares, and those of the lowest frequencies, depend on the mesh.", "Tunnelling between branches is in the conductivity, and is left out of the shares of the heat and of the medians.", "An element's sites are numbered in the order in which the structure lists them.", "Wavevectors q are in the reciprocal axes of the conventional cell.", "The remaining notes are on the crystal's structure and ground state.", "The gap of an oxide of Zn, Cd, In or tetravalent Sn in r²SCAN is often half the real one."], "caution": "The crystal's structure or ground state is in some doubt; see the notes after the results.", "structure": {"cell": {"a": 6.657, "b": 5.757, "c": 5.338}, "sites": [["Cd", "2a", 0, 0.1637, 0], ["Zn", "2a", 0, 0.8226, 0.4986], ["Zn", "4b", 0.2486, 0.3361, 0.5005], ["O", "2a", 0, 0.1585, 0.583], ["O", "2a", 0, 0.8025, 0.129], ["O", "4b", 0.2325, 0.6545, 0.6319]], "relaxed_in": "r²SCAN", "starting_structure": "a calculated one from the Alexandria database"}, "values": {"conductivity_W_per_m_K": 12, "conductivity_by_axis_W_per_m_K": {"a": 12, "b": 10, "c": 14}, "isotopically_pure_conductivity_W_per_m_K": 13, "conductivity_in_100_nm_grains_W_per_m_K": 7.0, "conductivity_by_axis_within_one_100_nm_grain_W_per_m_K": {"a": 6.9, "b": 5.8, "c": 8.3}, "frequency_below_which_heat_is_carried_in_100_nm_grains_cm-1": {"50%": 83, "90%": 183}, "percent_of_heat_by_the_lowest_three_branches_in_100_nm_grains": 42, "lattice_thermal_diffusivity_mm2_per_s": 4.7, "isochoric_heat_capacity_MJ_per_m3_K": 2.64, "heat_carriers": {"median_free_path_nm": 68, "median_speed_km_per_s": 2.2, "median_lifetime_ps": 29, "percent_of_heat_capacity_that_carries_half_the_heat": 1.1}, "frequency_below_which_heat_is_carried_cm-1": {"50%": 55, "90%": 158}, "percent_of_heat_by_frequency_cm-1": {"0 to 40": 27, "40 to 60": 30, "60 to 80": 10, "80 to 100": 7, "100 to 120": 6, "120 to 140": 6, "140 to 160": 4, "160 to 180": 3, "180 to 200": 3, "over 200": 4}, "percent_of_heat_by_branch": {"1": 18, "2": 23, "3": 23, "4": 3, "5": 2, "6": 3, "7 to 48": 29}, "modes_that_carry_the_most_heat": [{"branch": 3, "at": "q = (0, 0, 1/9)", "equivalent_wavevectors": 2, "frequency_cm-1": 42, "speed_km_per_s": 5.9, "lifetime_ps": 99, "percent_of_heat": 4.5}, {"branch": 3, "at": "q = (1/7, 0, 0)", "equivalent_wavevectors": 2, "frequency_cm-1": 39, "speed_km_per_s": 5.3, "lifetime_ps": 86, "percent_of_heat": 3.2}, {"branch": 3, "at": "q = (1/7, 0, 1/9)", "equivalent_wavevectors": 4, "frequency_cm-1": 53, "speed_km_per_s": 5.1, "lifetime_ps": 53, "percent_of_heat": 3.2}, {"branch": 3, "at": "q = (0, 1/7, 1/9)", "equivalent_wavevectors": 4, "frequency_cm-1": 57, "speed_km_per_s": 5.0, "lifetime_ps": 49, "percent_of_heat": 3.1}, {"branch": 3, "at": "q = (0, 1/7, 0)", "equivalent_wavevectors": 2, "frequency_cm-1": 44, "speed_km_per_s": 5.2, "lifetime_ps": 61, "percent_of_heat": 2.7}, {"branch": 3, "at": "q = (1/7, 1/7, 0)", "equivalent_wavevectors": 4, "frequency_cm-1": 58, "speed_km_per_s": 4.7, "lifetime_ps": 37, "percent_of_heat": 2.1}, {"branch": 2, "at": "q = (1/7, 0, 1/9)", "equivalent_wavevectors": 4, "frequency_cm-1": 27, "speed_km_per_s": 3.1, "lifetime_ps": 91, "percent_of_heat": 2.1}, {"branch": 2, "at": "q = (0, 1/7, 1/9)", "equivalent_wavevectors": 4, "frequency_cm-1": 28, "speed_km_per_s": 3.3, "lifetime_ps": 66, "percent_of_heat": 1.8}], "heat_capacity_weighted_anharmonic_linewidth_percent_of_frequency": 0.97, "cubic_forces_at_classical_thermal_displacements_percent_of_harmonic": 22, "four_phonon_percent_of_heat_carrying_phonons_scattering": 11, "tunnelling_percent_of_conductivity": 2}, "ground_state": {"method": "r²SCAN", "program": "dft", "energy_above_hull_meV_per_atom": 25, "magnetic_order": "none"}, "notes_on_the_results": {"notes": ["The conductivity would be 13% higher without four-phonon scattering, and 1% lower in the relaxation-time approximation.", "Our own correction for the longest sound waves, which phono3py's mesh samples poorly, gives 14% of the conductivity.", "The grains' walls are taken to scatter every phonon. The conductivity in grains includes 0.22 W/(m K) of tunnelling, which was calculated again with the walls' scattering added to the modes' widths. The values by axis within one grain include tunnelling.", "By the fitted force constants, the lowest optical mode at Γ is 67 cm⁻¹, moving the atoms mostly along a, with 65% of its kinetic energy on Cd, 24% on Zn (21% on Zn1) and 11% on O (11% on O3); and the lowest mode of the waves that double the cell, at q = (0, 1/2, 0), is 44 cm⁻¹, moving the atoms mostly along a, with 46% of its kinetic energy on Cd, 40% on Zn (30% on Zn2 and 10% on Zn1) and 14% on O. A mode can be low because its atoms are heavy, so these shares needn't show which atom is held most loosely.", "A separate calculation of its harmonic spectrum, by frozen waves, found no imaginary mode at its own wavevectors.", "The remaining notes are on the crystal's structure and ground state.", "Learned potentials relaxed some other structures of this formula and put them higher, and DFT didn't calculate them, so one may still be lower."]}, "run_times": {"this_property": ["Drawing of randomly displaced supercells: 2 s on 4 vCPUs (AMD EPYC).", "r²SCAN single point, 88 runs: from 9 s (48 atoms, 12 k-points) to 47 s (80 atoms, 18 k-points) on 16 vCPUs (AMD EPYC), summing to 26 min.", "r²SCAN single point, 2 runs (48 atoms, 9 k-points): 22 to 24 s each on 4 vCPUs (AMD EPYC).", "r²SCAN DFPT permittivity and Born charges with their ground state (16 atoms, 200 k-points, 990-point k-mesh for the density and further k-points of its own for the field's response): 5.7 min on 16 vCPUs (AMD EPYC).", "phono3py and FourPhonon, phonon Boltzmann transport with three-phonon scattering and randomly sampled four-phonon processes, after a fit of force constants to given forces (16 atoms, 441 three-phonon q-points): 3.6 min on 16 vCPUs (AMD EPYC).", "Together these used 9.4 vCPU-hours."]}}